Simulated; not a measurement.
{"fragment": "N", "formula": "N", "covered_by": "CH*, 6 in the cell, or 5.8 a nm²", "face": "Ir(111)", "about": "Part of a network of reactions for the thermal atomic layer deposition of Ir on itself. The slab was cut from the crystal at rev-vdW-DF2's lattice (a = 3.859 Å), and is 11.1 Å thick, with its lowest 67% of atoms held. In rev-vdW-DF2's tests of this slab with Cl, CO and an adatom, a finer k-mesh than the energies' moved an energy of adsorption by up to 0.02 eV (1.0%), a wider cell (where the site was the same) by 0.05 eV (2.3%), and more held layers by 0.06 eV (2.9%), where the percentages are of those energies' mean size.", "method": "Plane-wave PAW DFT in our DFT code. rev-vdW-DF2 made the structures and vibrations, from starts that learned potentials proposed, and r²SCAN+rVV10, optB88-vdW and RPBE are single points on those structures. optB88-vdW is close kin to rev-vdW-DF2, so their agreement shows little. RPBE has no dispersion, so it binds large fragments too weakly, to the slab and to each other. A star marks what is adsorbed. Energies are electronic, with no zero-point energy unless they say so. PET-MAD ran with D3 dispersion. The slab is Ir96, with its lowest 64 atoms held, in a cell of 1.03 nm² by 27.5 Å, with a dipole correction. Its k-mesh is 2×2 shifted for structures and 3×3 shifted for energies, which are extrapolated from a Gaussian smearing of 0.2 eV. Each energy had a search for lower electronic states. rev-vdW-DF2's also tested for a magnet, and the other methods have spin only where it found one. In a bond or a structure the slab's atoms are marked (s) and the layer's (l), and z is from the slab's highest atom under the layer alone. Atoms count as bonded within 1.22 times the sum of their covalent radii plus 0.1 Å, and hollows of different stacking aren't told apart. Wavenumbers are with the slab held still, so by the reduced mass the stretch of a bond to one of its atoms is too low, by up to about half where that atom is much the lighter. The layer is held still too, so the stretch of a heavy atom's bond to one of its light atoms can be several times too low. The layer's copies are spectators, and whatever the equation names is added to them. Every structure has that same count, which stay whole on the slab but are arranged anew, and its energy is taken against the layer alone, as its own search arranged it, which needn't be the lowest way. What is added can squeeze the spectators into the rest of a small cell, which can cost more than on a wide face at this coverage. Only a metal atom that is added, bare or in a complex, may bond to spectators, and not if one of its ligands is their like. Any other bond to one counts as another species, and so as another step. Whether such a layer would form, or last at a process's temperature, isn't tested here.", "the_layer_alone_in_rev-vdW-DF2": {"copies_by_their_bonds": {"C to 3 Ir": 6}}, "known_errors": ["Against 9 binding energies of H, O and small molecules on Ru, Rh and Ir, derived from measurements, the mean absolute error was 0.33 eV (29% of the mean size) in rev-vdW-DF2, 0.49 (43%) in r²SCAN+rVV10, 0.33 (29%) in optB88-vdW and 0.29 (25%) in RPBE. In rev-vdW-DF2, all of them were too strong. RPBE's error is mostly that of NH₃ and two alkanes, which it binds too weakly or not at all. In rev-vdW-DF2, 7 differences between them of over 0.2 eV (0.61 on average) were 25% off, and 100% had the right sign. So rev-vdW-DF2 missed our pass mark (0.2 eV and 25%, with differences under 50% off and 85% right in sign). Trends between faces are barely tested. No measured case had a halogen, a precursor or a large ligand, or was on Mo or a compound.", "That check is of clean faces. Among spectators only two values were checked, water's binding among O on Ru and CO's barrier to burning among O on Rh (with 0.44 of a layer, against the measured 0.5), and the mean absolute error was 0.18 eV (20% of the mean size) in rev-vdW-DF2, 0.33 (37%) in r²SCAN+rVV10, 0.18 (21%) in optB88-vdW and 0.27 (30%) in RPBE. These are too few for a pass.", "A lower arrangement may exist. A fragment that is no step's reactant has seldom had such a start.", "Of 161 random states and tops on covered faces, a search twice as long from another seed found one lower by over 0.1 eV for 29 (18%), by 1.12 eV at most, and only a higher one for 25. It found one for 1 of the 2 that had none.", "In 14 random cases with no spin in the narrower cells, VASP's r²SCAN+rVV10 gave the saddles' heights over their two ends within 0.008 eV of this program's on average (1.0% of their mean size), and 0.04 eV at worst."], "search": "The learned potential PET-MAD relaxed 72 starts, and then 48 changes to the lowest. Some were set aside, as it bonded to a spectator (6 starts); a spectator broke up (4 starts). Another learned potential relaxed the lowest again. DFT relaxed 4 of the proposed structures.", "reaction": "NH3(g) → N* + 1.5 H2(g)", "its_energy_eV": {"covered": {"rev-vdW-DF2": 0.97, "r²SCAN+rVV10": 1.04, "optB88-vdW": 0.98, "RPBE": 1.38, "range": "0.41 eV, 38% of their mean size (0.07 eV without RPBE)", "signs": "agree"}, "clean": {"rev-vdW-DF2": 0.49, "r²SCAN+rVV10": 0.52, "optB88-vdW": 0.51, "RPBE": 0.91}}, "rise_from_the_clean_face_eV": {"rev-vdW-DF2": 0.47, "r²SCAN+rVV10": 0.52, "optB88-vdW": 0.47, "RPBE": 0.47, "range": "0.05 eV, 10% of their mean size (0.05 eV without RPBE)", "signs": "agree"}, "in_rev-vdW-DF2": {"bonded": "N to 3 Ir", "bonded_on_the_clean_face": "N to 3 Ir", "bonds_to_the_slab_Å": {"N1–Ir(s)": [1.95, 1.96, 1.96]}, "bader_charge_e": -0.74, "work_function_eV": {"the_layer_alone": 4.53, "with_it": 4.57}, "wavenumbers_cm-1": "459 462 561", "to_the_nearest_spectators_Å": ["N1–C(l) 4.14", "N1–C(l) 4.55", "N1–C(l) 4.57"], "structure_Å": "N1 0.00 0.00 1.02; Ir(s) -1.38 -0.80 -0.11; Ir(s) -0.03 1.58 -0.11; Ir(s) 1.38 -0.78 -0.12; C(l) 2.74 3.09 1.27; C(l) 3.95 -2.25 1.18; C(l) -3.97 -2.27 1.20"}, "run_times": ["a search for a fragment's layers with the learned potential PET-MAD (136 atoms): 1,180 s on 16 vCPUs (AMD EPYC).", "anneals by molecular dynamics, and relaxations with a learned potential, and not DFT (108 atoms): 118 s on one shared H100.", "relaxations with a learned potential, and not DFT, 2 runs (108 to 109 atoms): 1 s each on one shared H100.", "rev-vdW-DF2 relaxation of a slab in our DFT code, 8 runs (108 to 109 atoms): 69 to 269 s each on 16 vCPUs (AMD EPYC, Intel Xeon).", "rev-vdW-DF2 single point on a slab in our DFT code, with a search for lower electronic states, 3 runs (108 to 109 atoms): 55 to 457 s each on 16 vCPUs (AMD EPYC).", "a search for a fragment's poses with the learned potential PET-MAD (97 atoms): 43 s on 16 vCPUs (AMD EPYC).", "a search for a fragment's poses among spectators with the learned potential PET-MAD (109 atoms): 231 s on 16 vCPUs (AMD EPYC).", "r²SCAN+rVV10 single point on a slab in our DFT code, with a search for lower electronic states, 2 runs (108 to 109 atoms): 253 to 264 s each on 16 vCPUs (AMD EPYC).", "optB88-vdW single point on a slab in our DFT code, with a search for lower electronic states, 2 runs (108 to 109 atoms): 68 to 86 s each on 16 vCPUs (AMD EPYC).", "RPBE single point on a slab in our DFT code, with a search for lower electronic states, 2 runs (108 to 109 atoms): 54 to 220 s each on 16 vCPUs (AMD EPYC, Intel Xeon).", "rev-vdW-DF2 force constants of an adsorbate by finite differences in our DFT code (109 atoms): 145 s on 16 vCPUs (AMD EPYC)."]}